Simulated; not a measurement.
{"formula": "CoFe2Se4", "space_group": "C2/m", "property": "dilute substitutional solute", "of": {"solute": "Ga"}, "method": {"name": "r²SCAN supercell, relaxed in a fixed cell and corrected for its strain", "program": "dft", "known_error": "In pure non-magnetic metals, plain r²SCAN missed 22 measured heats of solution by 0.13 eV on average and up to 0.5, 32 changes of volume by 0.6 Å³ and up to 3.8, with transition metals' the worst, and 18 bindings with a vacancy by 0.07 eV and up to 0.2, and all three heats at saturation were 0.3 to 0.7 eV too high; no compound was checked; no magnet was checked in this functional."}, "notes": ["One atom of Ga took the place of one of Fe or Co or Se in an antiferromagnetic supercell of 56 atoms that repeats every 10.5 Å, and the atoms were relaxed in the fixed cell. Each of four unlike sites was calculated.", "An element's sites are numbered in the order in which the structure lists them.", "The remaining notes are on the crystal's structure and ground state.", "Without a U, r²SCAN can turn an insulating sulfide or selenide with moments into a metal, as r²SCAN did GaV₄S₈ in our tests, though most such metals had no gap in HSE06 either.", "r²SCAN can give a metal moments that are too large, or that the real one lacks, and can choose the wrong order."], "caution": "The crystal's structure or ground state is in some doubt; see the notes after the results.", "values": {"replaces": "Fe", "heat_of_solution_from_its_element_eV": -0.51, "chemical_potential_of_the_replaced_atom_for_that_heat_from_its_element_eV": -0.56, "heat_of_solution_at_saturation_eV": 0.8, "change_of_volume_Å3_per_solute_atom": 6.9}, "structure": {"cell": {"a": 14.817, "b": 3.375, "c": 7.089, "beta": 129.01}, "sites": [["Co", "2a", 0, 0, 0], ["Fe", "4i", 0.2281, 0, 0.3084], ["Se", "4i", 0.1222, 0, 0.4727], ["Se", "4i", 0.3797, 0, 0.0141]], "relaxed_in": "r²SCAN", "starting_structure": "a calculated one from the Materials Project"}, "ground_state": {"method": "r²SCAN", "program": "dft", "energy_above_hull_meV_per_atom": 99, "magnetic_order": "antiferromagnetic"}, "notes_on_the_results": {"notes": ["Its heat of solution on Fe is −0.51 eV, counted from α-Ga (space group Cmce), so dissolving it gives off heat. By these energies the host lies above a mixture of other phases, and so can't grow in equilibrium. The conditions that those would set stand in for its growth, with a chemical potential, counted from the element at 0 K, of −0.56 eV for Fe. The heat would be −0.31 eV on Co, 0.75 eV on Se2 and 0.93 eV on Se1. At saturation the heat on Fe is 0.80 eV, with chemical potentials, counted from the elements at 0 K, of −1.31 eV for Ga and −0.56 eV for Fe, in equilibrium with solid Co₃Se₄ from the Materials Project, solid CoSe₂ from the Materials Project, solid Fe₄Se₅ from our own calculations and solid CoGa₂Se₄ (structure by analogy). That heat depends on how stable solid Fe₄Se₅ and solid CoGa₂Se₄ really are, for which only a predicted structure was used. The higher the heat at saturation, the less dissolves. The host lies 99 meV per atom above its competing phases of other formulas, and is taken as level with them for the chemical potentials, which is a convention: setting them by the host and some of those phases could move a heat by many times that much.", "With the Ga on Fe, relaxing moves the nearest atoms: 5 Se by between 0.14 Å inwards and 0.11 Å outwards; 1 Co by 0.10 Å outwards. The Ga ends 0.20 Å off the site, and as nearest neighbours has 5 Se at 2.48 to 2.53 Å and 1 Co at 2.79 Å. By the cell's stress and the host's bulk modulus, each atom of Ga would swell the crystal by 6.9 Å³, or 35% of a mean atom's volume. The Ga itself has next to no moment. The cell has a net moment of 3.29 μB.", "On Co the Ga would change the volume by +9.1 Å³, and has 6 Se at 2.54 to 2.69 Å and 2 Fe at 2.71 Å. On Se2 it would change the volume by +7.8 Å³, ends 0.62 Å off the site, and has 2 Co at 2.35 Å, 2 Fe at 2.56 Å and 1 Se at 2.73 Å. On Se1 it would change the volume by −2.1 Å³, ends 0.52 Å off the site, and has 1 Co at 2.42 Å, 3 Fe at 2.57 to 2.74 Å and 2 Se at 2.75 to 2.79 Å.", "No site between the atoms was calculated. Each cell was relaxed again after the Ga had been pushed 0.3 Å off its place, so that no symmetry could hold it. That gained no more than 0.02 eV. A lower form may still have been missed. Zero-point motion and the entropy of vibrations are left out.", "The remaining notes are on the crystal's structure and ground state.", "The crystal's relaxation moved far from the starting structure.", "Another structure of this formula, one from the Materials Project in space group Cm, lies 8 meV per atom below the crystal.", "In its magnetic order, a distortion strains the crystal by up to 0.3% and shifts atoms by up to 0.03 Å, which is averaged out in the structure that is given."]}, "run_times": {"this_property": ["Choice of a supercell: 2 s on 16 vCPUs (AMD EPYC).", "r²SCAN single point, 7 runs (spin-polarised): from 2.0 min (14 atoms, 600 k-points) to 19 min (56 atoms, 150 k-points) on 16 vCPUs, summing to 51 min.", "r²SCAN relaxation in a fixed cell, 12 runs (56 atoms, 18 k-points, spin-polarised): from 95 s to 10 min (both of those: 5 steps) on 16 vCPUs, summing to 46 min.", "Together these used 26 vCPU-hours.", "Its runs, timed or not, include those on the perfect crystal, but not any shared ones behind its elements' energies and its competing phases."]}}